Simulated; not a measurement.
{"formula": "KTlCoCl4", "space_group": "P2_1/m", "property": "electric field gradients and quadrupole couplings", "method": {"name": "r²SCAN+U+rVV10 (U = 2.3 eV on Co)", "program": "dft", "known_error": "In our tests on 74 crystals, none a known magnet or with a U, 83 quadrupole couplings lay typically 10% from the measured ones, but small ones can be far off, and in four salts with nearly degenerate d orbitals Fe's Mössbauer splittings were mostly 1.6 to 3 times too large."}, "notes": ["The gradients are for atoms at rest. Vzz is the tensor's principal value of largest size. A coupling is the size of eQVzz/h, for the isotope's tabulated quadrupole moment Q (Stone, IAEA, INDC(NDS)-0833, 2021). A site's number counts its element's sites in the structure's order.", "Spin–orbit coupling is left out, which can move the gradients at and beside Tl. In our tests it moved some heavy elements' by next to nothing, and Bi's in Bi₂Se₃ by over half.", "We haven't compared a gradient at Tl with measurement, so the known error doesn't cover it.", "The gradients are those of the magnetic state, whose order, uneven filling of the orbitals or slight distortion can give a site a gradient or an asymmetry that the structure's symmetry forbids. Where it makes a site's atoms differ, the largest is given. An NQR line leaves out the hyperfine field of that order, which would split it.", "The remaining notes are on the crystal's structure and ground state.", "In our tests on five chlorides and bromides, the gap in r²SCAN with a U was up to 1.5 eV too narrow.", "r²SCAN+U+rVV10 can choose the wrong magnetic order, or give one to a crystal that really has none."], "caution": "The crystal's structure or ground state is in some doubt; see the notes after the results.", "values": {"sites": {"K": {"Vzz_1e21_V_per_m2": -0.71, "asymmetry": 0.23, "isotope": "39K", "quadrupole_coupling_size_MHz": 1.03, "highest_NQR_line_MHz": 0.521}, "Tl": {"Vzz_1e21_V_per_m2": -9.01, "asymmetry": 0.53}, "Co": {"Vzz_1e21_V_per_m2": 1.08, "asymmetry": 0.3, "isotope": "59Co", "quadrupole_coupling_size_MHz": 11.0, "highest_NQR_line_MHz": 2.33}, "Cl1": {"Vzz_1e21_V_per_m2": 7.48, "asymmetry": 0.31, "Vzz_axis": "towards a neighbouring Co", "isotope": "35Cl", "quadrupole_coupling_size_MHz": 14.8, "highest_NQR_line_MHz": 7.5}, "Cl2": {"Vzz_1e21_V_per_m2": 8.22, "asymmetry": 0.05, "Vzz_axis": "towards a neighbouring Co", "isotope": "35Cl", "quadrupole_coupling_size_MHz": 16.2, "highest_NQR_line_MHz": 8.12}, "Cl3": {"Vzz_1e21_V_per_m2": 6.71, "asymmetry": 0.21, "Vzz_axis": "towards a neighbouring Co", "isotope": "35Cl", "quadrupole_coupling_size_MHz": 13.3, "highest_NQR_line_MHz": 6.68}}}, "structure": {"cell": {"a": 6.647, "b": 6.922, "c": 8.994, "beta": 110.65}, "sites": [["K", "2e", 0.1918, 0.25, 0.4139], ["Tl", "2e", 0.3188, 0.25, 0.969], ["Co", "2e", 0.7115, 0.25, 0.7827], ["Cl", "2e", 0.8835, 0.25, 0.0527], ["Cl", "2e", 0.9376, 0.25, 0.6447], ["Cl", "4f", 0.5133, 0.494, 0.2877]], "relaxed_in": "r²SCAN+U+rVV10 (U = 2.3 eV on Co)", "starting_structure": "a calculated one from the Alexandria database"}, "ground_state": {"method": "r²SCAN+U+rVV10", "program": "dft", "energy_above_hull_meV_per_atom": 16, "magnetic_order": "antiferromagnetic"}, "notes_on_the_results": {"notes": ["By Löwdin's projections, Cl1's p orbital along the axis of Vzz holds 1.81 electrons, and the two across it 1.88 each on average; Cl2's p orbital along the axis of Vzz holds 1.80 electrons, and the two across it 1.91 each on average; Cl3's p orbital along the axis of Vzz holds 1.80 electrons, and the two across it 1.89 each on average. These counts move charge from anions to cations, so they compare only between sites with like neighbours, and to about 0.03 electron. In our tests an imbalance of under 0.2 electron followed the gradient poorly.", "The remaining notes are on the crystal's structure and ground state.", "The electrons with a U may settle in several states, and this is the lowest that a search found in this cell."]}, "run_times": {"this_property": ["r²SCAN+U+rVV10 single point with electric field gradients (28 atoms, 48 k-points, spin-polarised): 77 s on 16 vCPUs (Intel Xeon).", "r²SCAN+U+rVV10 single point (28 atoms, 48 k-points, spin-polarised): 1.8 min on 16 vCPUs (Intel Xeon).", "Together these used 49 vCPU-minutes."]}}